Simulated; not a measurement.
{"material": "ZrO2 with Mg on 6.25% of the cation sites and Mo on 6.25% of the cation sites, stress-free", "series": ["Fluorite oxides with 2 Mg on cation sites and 2 Mo on cation sites, in a cell of 32 formula units, stress-free: the host changes", "ZrO2 with n Mg on cation sites and n Mo on cation sites, in a cell of 32 formula units, stress-free: the number n changes", "ZrO2 with 2 X on cation sites and 2 Mo on cation sites, in a cell of 32 formula units, stress-free: the element X changes"], "method": "Plane-wave PAW DFT in our DFT code, with static nuclei, in a neutral periodic cell of 32 formula units, Zr28Mg2Mo2O64. Structures were searched with the learned potential PET-MAD, which also proposed the steps, and relaxed on r²SCAN+rVV10's forces at the k-point (¼, ¼, ¼). Values in r²SCAN, PBEsol and LDA are each relaxed again in that functional, on its own lattice, and HSE06's are single points on the r²SCAN+rVV10 structures. Energies, gaps and charges are taken on four k-points that include Γ, after a search for lower electronic states, which also tries spin in the main method, and in the others if the gap is narrow. A gap is between the last filled and the first empty level there, a defect's included. The smooth cutoff is centred at 570 eV, or 510 eV in HSE06. The cell's edges are free and its angles held. The polar phase's long axis is a, its polar and spacer layers alternate along b, and its polar axis is c. Space groups are those of the pure oxides. The starting state was tested for a plateau by relaxing its atoms further, towards 0.001 eV/Å, and then its cell if they moved, and any fall of over 0.5 meV per formula unit was kept. The reversed states and any minimum on a route weren't tested so. The cations are in one fixed quasi-random arrangement. Coordinations are Hoppe's effective ones, with their weighted bond lengths. The dopants' and vacancies' sites aren't searched again in the reversed state, so it can differ in energy. Uniform reversal is a climbing elastic band on which the rows of anions along c are held in step, as is the ions' net shift along a and b. The atoms are otherwise free. A barrier is its top over the starting state. That top wasn't tested for a second unstable direction, so a lower way may lie beside it. The polarisation is half the charge that a reversal moves along c, by Berry phases. Those phases, and the images' and the reversed state's energies, are at (¼, ¼, ¼). The steepest slope is the field along c at which the band's own path would run downhill throughout. Nothing is relaxed in a field, so it only estimates the intrinsic coercive field. Real films switch by nuclei and moving walls, at lower fields. The free path holds no atoms, and its barrier depends on the cell's size. It was searched with PET-MAD, on which its way between the saddles rests. The other methods have only the saddle that is highest in the main one.", "known_errors": ["The checks against measurements give mean differences, for r²SCAN+rVV10 unless another method is named. Our marks were set beforehand. A value's is in brackets, and changes between compositions or stresses have to be within 50% of their size, with 80% going the right way.", "The polarisation by the tetragonal route, against spontaneous ones inferred from Y-doped HfO2 films: 12% off on 3 values (mark 20%). This met our marks.", "That polarisation, against √3 times the remanent one of (111) HfO2 films with Ce, Y or Zr: 2.1 times as large on 5 values (mark 20%); the changes are 46% off; 2 of 2 go the right way. This missed our marks. A remanent value counts only the part of a film that is polar and switches.", "The steepest slope of a uniform reversal's energy against its polarisation, on the route where it's least, against the coercive fields along c of (111) HfO2 films with Ce, Y or Zr: 7.7 times as large on 5 values (mark 50%). This missed our marks. Films switch by nuclei and moving walls.", "Barriers have no measured values. Other dopants weren't checked, nor the effects of vacancies or strain.", "VASP's r²SCAN+rVV10 differs by 4% on 22 barriers (of 74 meV per formula unit on average).", "In undoped crystals, on 24 barriers (of 106 meV per formula unit on average), the differences from the RPA are 5% for r²SCAN+rVV10, 7% for r²SCAN, 5% for PBEsol, 9% for LDA and 12% for HSE06.", "The free path is searched twice, the second time harder, and the lower sound one is kept. ", "Our DFT code warns that the Berry phases' mesh is coarse, but 2×2×4 k-points changed 15 polarisations by 0.3% at most.", "Another quasi-random arrangement of the dopants changed 48 uniform barriers by 11% on average, and 37 meV per formula unit at most."], "doubts": ["Some of these results are doubtful; see the notes after them."], "starting_state": {"r²SCAN+rVV10": {"a_b_c_A": [5.264, 5.035, 5.069], "volume_per_cation_site_A3": 33.59, "by_element": {"Mg": {"coordination": 6.1, "bond_A": 2.14, "bader_charge_e": 1.77}, "Zr": {"coordination": 6.6, "bond_A": 2.138, "bader_charge_e": 2.69}, "Mo": {"coordination": 6.0, "bond_A": 1.953, "bader_charge_e": 2.85}, "O": {"coordination": 3.3, "bond_A": 2.117, "bader_charge_e": -1.32}}, "mean_anion_shifts_from_fluorite_A": {"tetragonal_along_a": 0.365, "polar_along_c": 0.272, "antipolar_along_c": 0.275}}, "gap_eV": {"r²SCAN+rVV10": 2.25, "HSE06": 3.24}}, "uniform_reversal": {"by the tetragonal structure": {"motion": "The threefold oxygens go back through their fluorite sites, and the same layers end polar.", "barrier_meV_per_formula_unit": {"r²SCAN+rVV10": 22.9, "PBEsol": 24.8, "HSE06": 16.4}, "polarisation_uC_per_cm2": {"r²SCAN+rVV10": 52.8, "r²SCAN": 49.3, "PBEsol": 53.5, "LDA": 56.4}, "steepest_slope_as_a_field_there_and_back_MV_per_cm": {"r²SCAN+rVV10": [6.8, 6.7], "r²SCAN": [6.3, 6.1], "PBEsol": [6.7, 7.5], "LDA": [7.4, 8.5]}, "reversed_state's_energy_meV_per_formula_unit": {"r²SCAN+rVV10": -0.8, "r²SCAN": -0.4, "PBEsol": -0.9, "LDA": -1.1}, "r²SCAN+rVV10": {"tetragonal_minimum": "yes", "anions'_mean_travel_against_the_cations_A": 0.553, "effective_charge_of_an_anion_over_that_travel_e": -2.0, "images": {"charge_switched_uC_per_cm2": [0.0, 8.0, 16.7, 26.9, 36.8, 46.5, 55.0, 62.0, 70.8, 79.8, 89.0, 97.5, 105.6], "energy_meV_per_formula_unit": [0.0, 5.9, 16.8, 21.4, 17.6, 6.1, 0.0, 5.8, 17.8, 23.1, 16.9, 5.2, -0.8], "largest_force_left_eV_per_A": 0.06}}, "top": {"r²SCAN+rVV10": {"a_b_c_A": [5.265, 5.069, 5.075], "volume_per_cation_site_A3": 33.86, "by_element": {"Mg": {"coordination": 5.5, "bond_A": 2.122, "bader_charge_e": 1.77}, "Zr": {"coordination": 6.2, "bond_A": 2.129, "bader_charge_e": 2.69}, "Mo": {"coordination": 4.7, "bond_A": 1.873, "bader_charge_e": 2.85}, "O": {"coordination": 3.0, "bond_A": 2.101, "bader_charge_e": -1.32}}, "mean_anion_shifts_from_fluorite_A": {"tetragonal_along_a": 0.341, "polar_along_c": -0.145, "antipolar_along_c": -0.139}}, "gap_eV": {"r²SCAN+rVV10": 2.44, "HSE06": 3.43}}}, "with the layers changing roles": {"motion": "The spacer layers turn polar as the polar ones turn into spacers. Halfway is the Pbcn structure, or the tetragonal one where the antipolar shift vanishes.", "barrier_meV_per_formula_unit": {"r²SCAN+rVV10": 73.0, "HSE06": 29.3}, "HSE06_along_the_band": {"about": "The r²SCAN+rVV10 top is image 6, where the start is 0. HSE06 was run on each inner image whose r²SCAN+rVV10 energy over the start is positive and exceeds 80% of HSE06's at that top, and its highest counts as its top. Its own path wasn't relaxed.", "energy_by_image_meV_per_formula_unit": {"2": 12.2, "3": 23.0, "4": 22.2, "5": 12.5, "6": 13.5, "7": 13.7, "8": 27.1, "9": 29.3, "10": 20.2, "11": 6.9}}, "another_way": "In r²SCAN+rVV10 this band keeps an antipolar shift halfway, as the Pbcn structure does. A second band to the same state, begun by the tetragonal structure, has a barrier of 32.9 meV per formula unit. So this route's other values aren't for the lowest way to that state.", "polarisation_uC_per_cm2": {"r²SCAN+rVV10": 52.2, "r²SCAN": 48.0, "PBEsol": 53.1, "LDA": 56.1}, "steepest_slope_as_a_field_there_and_back_MV_per_cm": {"r²SCAN+rVV10": [11.4, 8.1]}, "reversed_state's_energy_meV_per_formula_unit": {"r²SCAN+rVV10": 4.9, "r²SCAN": 4.7, "PBEsol": 4.3, "LDA": 4.7}, "no_field": "In r²SCAN, PBEsol and LDA the band takes another way, or is too irregular for one.", "antipolar_shift_near_halfway_A": {"r²SCAN+rVV10": 0.34, "r²SCAN": 0.02, "PBEsol": 0.03, "LDA": 0.03}, "r²SCAN+rVV10": {"anions'_mean_travel_against_the_cations_A": 0.548, "effective_charge_of_an_anion_over_that_travel_e": -2.0, "images": {"charge_switched_uC_per_cm2": [0.0, 10.7, 22.2, 33.1, 42.6, 50.6, 53.1, 51.5, 55.4, 65.9, 80.3, 93.8, 104.5], "energy_meV_per_formula_unit": [0.0, 8.8, 31.3, 56.4, 70.2, 72.7, 73.1, 72.7, 69.7, 57.0, 35.4, 13.8, 4.9], "largest_force_left_eV_per_A": 0.07}}, "top": {"r²SCAN+rVV10": {"a_b_c_A": [5.624, 4.986, 5.166], "volume_per_cation_site_A3": 36.22, "by_element": {"Mg": {"coordination": 5.8, "bond_A": 2.111, "bader_charge_e": 1.77}, "Zr": {"coordination": 5.6, "bond_A": 2.088, "bader_charge_e": 2.69}, "Mo": {"coordination": 5.2, "bond_A": 1.889, "bader_charge_e": 2.9}, "O": {"coordination": 2.7, "bond_A": 2.065, "bader_charge_e": -1.32}}, "mean_anion_shifts_from_fluorite_A": {"tetragonal_along_a": 0.541, "polar_along_c": -0.009, "antipolar_along_c": 0.342}}, "gap_eV": {"r²SCAN+rVV10": 2.64, "HSE06": 3.64}}}, "across the cation planes": {"motion": "The threefold oxygens go on through a plane of cations, by the Pbcm structure. That moves charge the opposite way to the other two routes.", "barrier_meV_per_formula_unit": {"r²SCAN+rVV10": 110.8, "r²SCAN": 123.3, "PBEsol": 115.7, "LDA": 112.3, "HSE06": 141.5}, "polarisation_uC_per_cm2": {"r²SCAN+rVV10": 68.5, "r²SCAN": 71.4, "PBEsol": 68.3, "LDA": 67.4}, "steepest_slope_as_a_field_there_and_back_MV_per_cm": {"r²SCAN+rVV10": [12.9, 11.9], "r²SCAN": [13.6, 12.5], "PBEsol": [13.7, 12.7], "LDA": [13.9, 12.9]}, "reversed_state's_energy_meV_per_formula_unit": {"r²SCAN+rVV10": 3.5, "r²SCAN": 4.0, "PBEsol": 3.4, "LDA": 2.9}, "r²SCAN+rVV10": {"anions'_mean_travel_against_the_cations_A": 0.72, "effective_charge_of_an_anion_over_that_travel_e": -1.99, "images": {"charge_switched_uC_per_cm2": [0.0, 9.0, 19.4, 31.8, 48.2, 68.3, 88.3, 104.7, 117.2, 127.9, 136.9], "energy_meV_per_formula_unit": [0.0, 7.3, 30.2, 63.2, 95.3, 110.8, 94.7, 63.7, 33.1, 10.6, 3.5], "largest_force_left_eV_per_A": 0.04}}, "top": {"r²SCAN+rVV10": {"a_b_c_A": [5.266, 4.978, 4.999], "volume_per_cation_site_A3": 32.76, "by_element": {"Mg": {"coordination": 5.7, "bond_A": 2.114, "bader_charge_e": 1.77}, "Zr": {"coordination": 6.2, "bond_A": 2.131, "bader_charge_e": 2.67}, "Mo": {"coordination": 5.6, "bond_A": 1.917, "bader_charge_e": 2.84}, "O": {"coordination": 3.0, "bond_A": 2.095, "bader_charge_e": -1.31}}, "mean_anion_shifts_from_fluorite_A": {"tetragonal_along_a": 0.367, "polar_along_c": 0.621, "antipolar_along_c": 0.621}}, "gap_eV": {"r²SCAN+rVV10": 2.22, "HSE06": 3.22}}}}, "easiest_uniform_route": {"r²SCAN+rVV10": "by the tetragonal structure", "HSE06": "by the tetragonal structure", "note": "r²SCAN+rVV10 counts the second band with the layers changing roles. The other methods have only the first bands."}, "lowest_free_path_found": {"search": "PET-MAD relaxed 14 paths, towards 3 reversed states. The one that was kept, by its r²SCAN+rVV10 top, began as the route with the layers changing roles, taken as a moving front. It has 3 high summits in PET-MAD, of which r²SCAN+rVV10 refined 1. No path began from the second, lower band with the layers changing roles, which might have led to a lower one.", "barrier_meV_per_formula_unit": {"r²SCAN+rVV10": 17.7, "r²SCAN": 10.3, "PBEsol": 19.2, "LDA": 28.5, "HSE06": 4.7}, "r²SCAN+rVV10": {"barrier_eV_per_cell": 0.57, "barrier_over_the_lowest_uniform_one": 0.77, "rows_of_oxygen_at_the_top": {"under a fifth of the way": 1, "on their way": 9, "over four fifths of the way": 6}}, "top": {"r²SCAN+rVV10": {"a_b_c_A": [5.295, 5.069, 5.09], "volume_per_cation_site_A3": 34.15, "by_element": {"Mg": {"coordination": 5.4, "bond_A": 2.094, "bader_charge_e": 1.77}, "Zr": {"coordination": 6.1, "bond_A": 2.124, "bader_charge_e": 2.69}, "Mo": {"coordination": 5.0, "bond_A": 1.875, "bader_charge_e": 2.87}, "O": {"coordination": 3.0, "bond_A": 2.094, "bader_charge_e": -1.32}}, "mean_anion_shifts_from_fluorite_A": {"tetragonal_along_a": 0.365, "polar_along_c": -0.134, "antipolar_along_c": 0.163}}, "gap_eV": {"r²SCAN+rVV10": 2.41, "HSE06": 3.38}}}, "changes": {"from": "ZrO2, stress-free", "the barrier to uniform reversal by the tetragonal structure, in meV per formula unit": {"r²SCAN+rVV10": -19.3, "PBEsol": -16.7, "HSE06": -24.7, "methods_agree_on_the_sign": "yes"}, "the barrier to uniform reversal with the layers changing roles, in meV per formula unit": {"r²SCAN+rVV10": -36.1, "HSE06": -30.2, "methods_agree_on_the_sign": "yes among these, but there is no value in r²SCAN, PBEsol and LDA", "note": "The other case's record lists a doubt on this."}, "the barrier to uniform reversal across the cation planes, in meV per formula unit": {"r²SCAN+rVV10": -18.3, "r²SCAN": -19.1, "PBEsol": -19.1, "LDA": -18.4, "HSE06": -22.3, "methods_agree_on_the_sign": "yes"}, "the barrier on the lowest free path found, in meV per formula unit": {"r²SCAN+rVV10": -24.5, "r²SCAN": -30.5, "PBEsol": -22.4, "HSE06": -36.2, "methods_agree_on_the_sign": "yes", "note": "The two paths lead to different reversed states, by different routes, which the methods can rank differently. The two paths differ in kind, as only one has its rows in step at its top."}, "the polarisation that reverses by the tetragonal structure, in μC/cm²": {"r²SCAN+rVV10": -0.9, "r²SCAN": -2.4, "PBEsol": -1.0, "LDA": 0.0, "methods_agree_on_the_sign": "too close to tell"}, "the polarisation that reverses across the cation planes, in μC/cm²": {"r²SCAN+rVV10": 2.0, "r²SCAN": 3.6, "PBEsol": 2.1, "LDA": 1.3, "methods_agree_on_the_sign": "yes"}}, "r²SCAN+rVV10_structure_at_the_top_by_the_tetragonal_structure": {"cell_A": [[10.531, 0.0, 0.0], [0.0, 10.137, 0.0], [0.0, 0.0, 10.151]], "fractional_positions": {"Mg": "0.9931 0.9990 0.0290; 0.4965 0.5014 0.5299", "Zr": "0.9895 0.0133 0.5241; 0.9991 0.2387 0.2612; 0.0114 0.2369 0.7831; 0.9849 0.4959 0.0227; 0.9968 0.5087 0.5235; 0.0006 0.7584 0.2696; 0.0059 0.7490 0.7845; 0.2640 0.0095 0.2724; 0.2519 0.0030 0.7774; 0.2419 0.2377 0.0237; 0.2450 0.2490 0.5373; 0.2535 0.4999 0.7786; 0.2412 0.7417 0.0293; 0.2287 0.7581 0.5212; 0.4980 0.0048 0.0299; 0.4873 0.0060 0.5268; 0.5063 0.2537 0.2845; 0.5090 0.2574 0.7731; 0.4915 0.5022 0.0289; 0.5179 0.7406 0.2854; 0.7572 0.0027 0.2784; 0.7616 0.0078 0.7840; 0.7355 0.2414 0.0299; 0.7371 0.2435 0.5297; 0.7637 0.5042 0.2803; 0.7614 0.4964 0.7652; 0.7455 0.7494 0.0288; 0.7473 0.7463 0.5286", "Mo": "0.2674 0.5094 0.2840; 0.5102 0.7396 0.7707", "O": "0.1463 0.1143 0.1551; 0.1036 0.1367 0.4042; 0.1421 0.1157 0.6515; 0.1083 0.1069 0.9027; 0.0780 0.3427 0.1052; 0.1813 0.3838 0.3680; 0.0893 0.3577 0.6175; 0.1666 0.3478 0.8666; 0.1616 0.5928 0.1595; 0.1042 0.6278 0.3958; 0.1528 0.6149 0.6461; 0.1015 0.6106 0.9049; 0.0864 0.8389 0.1112; 0.1569 0.8727 0.3697; 0.0752 0.8575 0.6205; 0.1800 0.8399 0.8596; 0.3962 0.1393 0.1515; 0.3550 0.1383 0.4034; 0.3908 0.1402 0.6532; 0.3553 0.1104 0.9069; 0.3259 0.3983 0.1466; 0.4194 0.4045 0.3766; 0.3461 0.3915 0.6403; 0.4045 0.3694 0.9025; 0.3988 0.6363 0.1536; 0.3450 0.6349 0.3931; 0.4062 0.6525 0.6581; 0.3522 0.6192 0.9036; 0.3341 0.8993 0.1089; 0.4133 0.8890 0.3706; 0.3228 0.9070 0.6092; 0.4269 0.8683 0.8574; 0.6392 0.1080 0.1499; 0.6011 0.1183 0.4035; 0.6385 0.1125 0.6519; 0.6026 0.1255 0.9011; 0.5767 0.3529 0.1252; 0.6759 0.3489 0.3662; 0.5981 0.3674 0.6339; 0.6586 0.3760 0.8858; 0.6489 0.6099 0.1455; 0.6106 0.6131 0.4069; 0.6529 0.6350 0.6667; 0.5889 0.6333 0.8971; 0.5865 0.8560 0.1346; 0.6581 0.8654 0.3918; 0.5720 0.8559 0.6424; 0.6634 0.8703 0.8889; 0.8848 0.1256 0.1490; 0.8530 0.1350 0.3999; 0.8923 0.1411 0.6480; 0.8525 0.1485 0.8941; 0.8314 0.3867 0.1224; 0.9320 0.3997 0.3614; 0.8371 0.3998 0.6072; 0.9182 0.3966 0.8601; 0.9014 0.6246 0.1514; 0.8570 0.6382 0.4005; 0.9012 0.6373 0.6493; 0.8470 0.6320 0.8991; 0.8394 0.8729 0.1463; 0.9102 0.8937 0.3821; 0.8262 0.9003 0.6255; 0.9145 0.8932 0.8776"}}, "notes_on_the_results": {"doubts": ["In r²SCAN the band with the layers changing roles settled on another way than in r²SCAN+rVV10, so its top (27.5 meV per formula unit) isn't counted as this route's barrier.", "In PBEsol the band with the layers changing roles settled on another way than in r²SCAN+rVV10, so its top (34.0 meV per formula unit) isn't counted as this route's barrier.", "In LDA the band with the layers changing roles settled on another way than in r²SCAN+rVV10, so its top (36.4 meV per formula unit) isn't counted as this route's barrier.", "In r²SCAN+rVV10 the band with the layers changing roles turns sharply at its highest image, which thus wasn't climbing when the band ended. So that barrier is only that image's height, and may be no saddle's.", "On the free path HSE06 has only a point at the r²SCAN+rVV10 top, and is much lower there. Its own top may lie elsewhere on that path and be higher.", "The free path's top lies at 0.25 eV a cell in PET-MAD and 0.57 in r²SCAN+rVV10, where an atom has moved 0.25 Å from the path. So the search is a poor guide here, and it wasn't tested that this saddle still joins the two states."]}, "run_times": ["tighter r²SCAN+rVV10 relaxations of the phases in our DFT code, 12 runs (96 atoms): 42 to 81 s each on 8 vCPUs (AMD EPYC 9755).", "one route's r²SCAN+rVV10 relaxations and elastic bands in our DFT code, with starts and steps from PET-MAD, 5 runs (96 atoms): 591 to 1,326 s each on 8 vCPUs (AMD EPYC 9755).", "a search for paths with PET-MAD, and its r²SCAN+rVV10 saddles in our DFT code, 2 runs (96 atoms): 910 to 2,046 s each on 16 vCPUs (AMD EPYC 9755, Intel Xeon Platinum 8488C).", "r²SCAN+rVV10 single points in our DFT code, with a search for lower electronic states and Bader charges (96 atoms): 1,454 s on 8 vCPUs (AMD EPYC 9755).", "the phases, bands and saddle relaxed again in r²SCAN, in our DFT code, with steps from PET-MAD (96 atoms): 3,245 s on 8 vCPUs (AMD EPYC 9755).", "tighter r²SCAN relaxations of the phases in our DFT code (96 atoms): 193 s on 8 vCPUs (AMD EPYC 9755).", "r²SCAN single points in our DFT code, with a search for lower electronic states (96 atoms): 588 s on 8 vCPUs (AMD EPYC 9755).", "the phases, bands and saddle relaxed again in PBEsol, in our DFT code, with steps from PET-MAD (96 atoms): 2,053 s on 8 vCPUs (AMD EPYC 9755).", "tighter PBEsol relaxations of the phases in our DFT code (96 atoms): 187 s on 8 vCPUs (AMD EPYC 9755).", "PBEsol single points in our DFT code, with a search for lower electronic states (96 atoms): 166 s on 8 vCPUs (AMD EPYC 9755).", "the phases, bands and saddle relaxed again in LDA, in our DFT code, with steps from PET-MAD (96 atoms): 3,308 s on 8 vCPUs (AMD EPYC 9755).", "tighter LDA relaxations of the phases in our DFT code (96 atoms): 132 s on 8 vCPUs (AMD EPYC 9755).", "LDA single points in our DFT code, with a search for lower electronic states (96 atoms): 170 s on 8 vCPUs (AMD EPYC 9755).", "HSE06 single points in our DFT code, with a search for lower electronic states, 2 runs (96 atoms): 57 to 71 s each on one H100.", "r²SCAN+rVV10 single points in our DFT code, with a search for lower electronic states and Berry phases (96 atoms): 1,817 s on 8 vCPUs (AMD EPYC 9755).", "r²SCAN single points in our DFT code, with a search for lower electronic states and Berry phases (96 atoms): 2,177 s on 8 vCPUs (AMD EPYC 9755).", "PBEsol single points in our DFT code, with a search for lower electronic states and Berry phases (96 atoms): 615 s on 8 vCPUs (AMD EPYC 9755).", "LDA single points in our DFT code, with a search for lower electronic states and Berry phases (96 atoms): 451 s on 8 vCPUs (AMD EPYC 9755).", "r²SCAN+rVV10 single points in our DFT code, with a search for lower electronic states, 3 runs (96 atoms): 175 to 201 s each on 8 vCPUs (AMD EPYC 9755)."]}